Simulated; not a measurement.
{"formula": "Mg2Si", "space_group": "Fm-3m", "property": "a calculation that gave no result", "of": {"calculation": "a search for hops in a learned potential", "settings": {"ion": "Si", "by": "interstitial"}}, "method": {"name": "a search for hops in a learned potential, for the crystal as relaxed in r²SCAN", "program": "UPET 0.3.1, and the DFT code"}, "caution": "The crystal's structure or ground state is in some doubt; see the notes after the results.", "structure": {"cell": {"a": 6.338}, "sites": [["Mg", "8c", 0.25, 0.25, 0.25], ["Si", "4a", 0, 0, 0]], "relaxed_in": "r²SCAN", "starting_structure": "a measured one from the Crystallography Open Database"}, "ground_state": {"method": "r²SCAN", "program": "dft", "energy_above_hull_meV_per_atom": 0, "magnetic_order": "none"}, "notes_on_the_results": {"notes": ["No barrier is given for interstitial Si, since the learned potential PET-MAD lets the extra Si bond to another, as a neutral atom would and an ion wouldn't, so it may have missed the ion's own hops. So DFT had no sound path to calculate. The search ran in the learned potential PET-MAD, in a supercell of 48 atoms that repeats every 11.0 Å, with the crystal's lattice held. The interstitial and its saddles were then relaxed again in a cell of 192 atoms (17.9 Å), whose energies are given. The potential has no notion of charge. The interstitial is at (0.06, 0.06, 0.50), with 6 Mg at 2.62 to 2.87 Å and 2 Si at 2.62 to 2.65 Å. Energies are counted from the interstitial's lowest form. The lowest hops are one of 0.76 Å along ⟨100⟩, with its saddle at 0.02 eV; one of 1.08 Å along ⟨110⟩, at 0.03 eV; one in which 2 atoms move together, by 3.20 and 2.80 Å, at 1.20 eV; one in which 2 atoms move together, by 2.80 and 2.80 Å, at 1.20 eV; one in which 2 atoms move together, by 3.23 and 2.80 Å, at 1.20 eV. Of 22 candidate hops, 19 were followed to a saddle. As the potential relaxes them, without DFT, the hops that it followed to a saddle cross the crystal in all three directions at 1.20 eV. That figure doesn't count as a value. Every barrier, place, length and energy here, but the perfect crystal's, comes from structures that the learned potential relaxed and DFT didn't. In the supercell the potential has 1.14 eV for the saddle that limits its own easiest path, and on the same structures, with no atom moved, a second potential, PET-OMat, has 1.22 eV.", "The remaining notes are on the crystal's structure and ground state.", "In r²SCAN, a gap as narrow as this crystal's is often half the real one, or less."]}, "run_times": {"this_calculation": ["The learned potential PET-MAD, relaxations and nudged elastic bands for an interstitial's hops (49 atoms, at least 19 paths, minima and saddles relaxed again with 193 atoms): 12 min on 16 vCPUs (Intel Xeon)."]}}